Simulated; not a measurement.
{"formula": "Cu2MgAlTe4", "space_group": "I-42m", "property": "orbital make-up of the electronic states", "method": {"name": "r²SCAN+rVV10, with Löwdin's projections of the states", "program": "our DFT code", "known_error": "In our tests on 61 crystals, our DFT code and VASP agreed within 0.05 eV on a centre and 1 point on a share nine times in ten, but another choice of orbitals often changes a share by 10 to 60% of itself, and typically moves a centre by 0.1 eV, or by 0.3 for an early metal's d and 0.7 for a metal's p."}, "notes": ["Our DFT code projects the states on free atoms' orbitals, made orthogonal by Löwdin's method, and our own script averages over energy, so counts and shares are approximate.", "A shell's centre is the mean energy of the middle 80% of its filled states, over all its element's atoms, and its marks are the means around their 10% and 90% points. Its count includes its share of the bonds, so a formally empty shell has one too.", "Energies are from the Fermi level, and states are counted down to −12 eV, or −17 for Al 3p, Te 5s and Te 5p. A shell may have gaps between its marks, so its centre is a mean and needn't be a level. Weight in a distant band can pull a mark far out, and the centre too.", "Densities of states are of both spins, and are converged to about 5%, except beside narrow peaks and in dips. Those at the Fermi level are averaged over about 0.1 eV, so beside a steep edge they take in its tail.", "The rest of the states lies in shells that aren't named, such as most elements' outer s, or in no orbital, as between the atoms. Most metals' empty p shells aren't projected on, so their neighbours' counts and shares take in part of that weight.", "These states are calculated without spin–orbit coupling, which would split Te 5p."], "values": {"filled_shells": {"Cu 3d": {"electrons_per_atom": 9.8, "centre_eV": -2.1, "lower_mark_eV": -3.1, "upper_mark_eV": -0.9}, "Al 3p": {"electrons_per_atom": 1.8, "centre_eV": null, "lower_mark_eV": null, "upper_mark_eV": -1.2}, "Te 5s": {"electrons_per_atom": 1.8, "centre_eV": -11.1, "lower_mark_eV": -11.7, "upper_mark_eV": -8.2}, "Te 5p": {"electrons_per_atom": 4.7, "centre_eV": -2.6, "lower_mark_eV": -4.6, "upper_mark_eV": -0.5}}, "states_at_the_fermi_level_per_eV_per_atom": 0.62, "mean_states_per_eV_per_atom_in_ranges_from_the_fermi_level": {"−1.5 to 0 eV": 0.9, "−0.3 to 0 eV": 0.84, "0 to 0.3 eV": 0.37, "0 to 1.5 eV": 0.086}, "shares_at_the_fermi_level_percent": {"Te 5p": 65, "Cu 3d": 29, "Al 3p": 1, "Te 5s": 1, "the rest": 4}, "states_at_the_fermi_level_per_eV_per_atom_of_its_element": {"Cu 3d": 0.73, "Al 3p": 0.056, "Te 5s": 0.009, "Te 5p": 0.81}}, "structure": {"cell": {"a": 6.069, "c": 12.146}, "sites": [["Cu", "4d", 0, 0.5, 0.25], ["Mg", "2a", 0, 0, 0], ["Al", "2b", 0, 0, 0.5], ["Te", "8i", 0.2399, 0.2399, 0.3658]], "relaxed_in": "r²SCAN+rVV10", "starting_structure": "a calculated one from the Alexandria database"}, "ground_state": {"method": "r²SCAN+rVV10", "program": "our DFT code", "energy_above_hull_meV_per_atom": 46, "magnetic_order": "none"}, "notes_on_the_results": {"notes": ["Part of Al 3p lies far down, among the s bands, which pull its lower mark down to −11.1 eV, and can pull its centre too, which comes out at −4.97 eV, so neither is given as a value.", "Within 1.5 eV of the Fermi level the density of states, per eV and atom and averaged over about 0.1 eV, is highest (1.22) at −1.40 eV. Within 1.5 eV of the Fermi level it is lowest (0.000) at the upper end of that range."]}, "run_times": {"this_property": ["Our DFT code, r²SCAN+rVV10 single point with density of states (8 atoms, 7×7×7 k-mesh, 12×12×12 k-mesh for the density of states): 47 s on 16 vCPUs (Intel Xeon)."]}}